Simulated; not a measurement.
{"formula": "MnPtSb6", "space_group": "C2/m", "property": "altermagnetism and spin splitting", "method": {"name": "r²SCAN+rVV10", "program": "The DFT code and BoltzTraP2 26.3.1", "known_error": "Its classing of a given order agreed with a second analysis for all 137 antiferromagnets in our tests, and r²SCAN overstated the largest splitting by 40% in the one metal that we set against photoemission (Yang et al., arXiv:2405.12575)."}, "notes": ["The remaining notes are on the crystal's structure and ground state.", "r²SCAN+rVV10 can give a metal moments that are too large, or that the real one lacks, and can choose the wrong order."], "values": {"is_altermagnet": true, "largest_spin_moment_within_a_sphere_μB": 3.2, "wave_type": "d", "mean_splitting_in_the_top_1_eV_of_filled_states_eV": 0.139, "mean_splitting_in_the_bottom_1_eV_of_empty_states_eV": 0.09, "largest_splitting_in_those_filled_states_eV": 0.568, "largest_spin_polarisation_of_a_current_percent": 5, "is_clearly_below_other_sorts_of_order": null, "best_other_order_less_best_altermagnet_meV_per_magnetic_atom": 49}, "structure": {"cell": {"a": 13.241, "b": 9.41, "c": 9.424, "beta": 134.74}, "sites": [["Mn", "4e", 0.25, 0.25, 0], ["Pt", "4f", 0.25, 0.25, 0.5], ["Sb", "4i", 0.1565, 0, 0.5065], ["Sb", "4i", 0.161, 0, 0.8171], ["Sb", "8j", 0.0027, 0.3468, 0.6611], ["Sb", "8j", 0.1533, 0.1586, 0.1521]], "relaxed_in": "r²SCAN+rVV10", "starting_structure": "a calculated one from the Alexandria database"}, "ground_state": {"method": "r²SCAN+rVV10", "program": "dft", "energy_above_hull_meV_per_atom": 57, "magnetic_order": "antiferromagnetic"}, "notes_on_the_results": {"notes": ["In the calculated order, spins are opposed in all of the Mn–Mn pairs at 4.71 Å and in all at 6.62 Å. The real crystal's pattern can be another.", "It is an altermagnet, of d-wave type. No translation or inversion takes one spin's atoms to the other's, but a twofold rotation does. So the two spins' bands are split, with a sign that changes across two surfaces through Γ. Of the orders that were searched, the best that isn't an altermagnet lies 49 meV per Mn higher. That compares the best order of each sort on the structure and k-points of the search's rougher runs, and so leaves out what each gains by relaxing. An order that alternates from cell to cell is no altermagnet. For each of the 5 distinct ways to double the cell, the one that is most like this order was also run, with no atom moved from this order's own relaxed structure. The lowest of those, which alternates across the (001) planes, lies 59 meV per Mn higher. The energy that is given for the best other order counts the lowest of the doubled cells too.", "The splittings leave out spin–orbit coupling, and are between each band and the same band of the other spin at its k-point. A mean splitting is over a mesh of 251 k-points that is skewed to keep off the planes where symmetry allows no splitting. The largest splitting found in the top 1 eV of the filled states is 0.57 eV, between −0.77 and −0.20 eV from the Fermi level, at a point near k = (0.56, 0.29, −0.33). Bands are paired in order of energy, which understates a splitting where they cross. By BoltzTraP2, at 300 K and with one relaxation time for both spins, a current is polarised by up to 5%, one way roughly along [1 2 3] and the other way roughly along [1 −2 3]. Here k is in the reciprocal axes of the conventional cell."]}, "run_times": {"this_property": ["r²SCAN+rVV10 single point with band energies (16 atoms, 6×6×6 k-mesh, bands at 125 k-points, spin-polarised): 1.9 min on 16 vCPUs (Intel Xeon).", "BoltzTraP2, band interpolation and Boltzmann transport for one spin (16 atoms, 6 bands, 251 irreducible k-points): 2 s on 16 vCPUs (Intel Xeon).", "r²SCAN+rVV10 single point, 6 runs (spin-polarised): from 35 s to 4.5 min (both of those: 32 atoms, 64 k-points) on 16 vCPUs, summing to 9.5 min.", "Together these used 3.0 vCPU-hours."]}}